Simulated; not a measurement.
{"formula": "C12H26S2", "space_group": "P-1", "property": "band gap under pressure", "method": {"name": "r²SCAN+rVV10, from cells of slightly less and more volume with the shape and atoms relaxed, at 0 K", "program": "dft", "known_error": "In our tests of r²SCAN on nine mostly stiff crystals without moments, the gap's dE/d ln V was on average 1.0 eV from the measured one and its dE/dP 7 meV per GPa, though a soft crystal's error per GPa can be many times that."}, "notes": ["Its molecules, chains or layers are only weakly bound to one another, so the modulus, and any slope per GPa, is rough.", "The remaining notes are on the crystal's structure and ground state.", "In a crystal of molecules, the gap in r²SCAN+rVV10 was typically 35 to 45% narrower than by G₀W₀ in our tests."], "values": {"gap_slope_with_pressure_meV_per_GPa": null, "gap_slope_with_log_volume_eV": null, "least_direct_gap_slope_with_log_volume_eV": 1.67, "hydrostatic_bulk_modulus_GPa": 11.2}, "structure": {"cell": {"a": 3.969, "b": 5.205, "c": 15.419, "alpha": 85.18, "beta": 87.43, "gamma": 87.89}, "sites": [["C", "2i", 0.0358, 0.4442, 0.2156], ["C", "2i", 0.0713, 0.3038, 0.7456], ["C", "2i", 0.1743, 0.4918, 0.1224], ["C", "2i", 0.2143, 0.3427, 0.6523], ["C", "2i", 0.3092, 0.09, 0.6129], ["C", "2i", 0.4538, 0.1265, 0.5197], ["H", "2i", 0.0177, 0.4191, 0.9203], ["H", "2i", 0.029, 0.452, 0.6118], ["H", "2i", 0.1464, 0.8209, 0.2522], ["H", "2i", 0.1782, 0.6837, 0.7827], ["H", "2i", 0.0689, 0.0705, 0.0805], ["H", "2i", 0.0866, 0.9704, 0.6149], ["H", "2i", 0.2283, 0.3414, 0.2553], ["H", "2i", 0.2586, 0.198, 0.7864], ["H", "2i", 0.2704, 0.2373, 0.479], ["H", "2i", 0.3836, 0.6235, 0.1186], ["H", "2i", 0.4361, 0.4631, 0.6501], ["H", "2i", 0.3227, 0.7549, 0.4823], ["H", "2i", 0.4931, -0.0198, 0.6538], ["S", "2i", 0.3527, 0.206, 0.0747]], "relaxed_in": "r²SCAN+rVV10", "starting_structure": "a measured one from the Crystallography Open Database"}, "ground_state": {"method": "r²SCAN+rVV10", "program": "dft", "energy_above_hull_meV_per_atom": 40, "band_gap_eV": 4.67, "magnetic_order": "none"}, "notes_on_the_results": {"notes": ["With 2% less and more volume (steps of 0.02 in ln V), and the shape and atoms relaxed, the pressure changes by +0.24 and −0.21 GPa, which is a bulk modulus of 11.2 GPa. Each 1% of volume changes a by 0.42%, b by 0.38% and c by 0.20%, and the angles too.", "The r²SCAN+rVV10 gap changes by −27 meV when squeezed and by −9 meV when stretched. Those make no single slope, as the bottom of the conduction bands moves to another k-point when squeezed. The squeezed side alone gives a dE/d ln V of 1.34 eV and the stretched side −0.43, and neither counts as a result.", "The least direct gap changes by −33 meV when squeezed and by +33 meV when stretched, so its dE/d ln V is 1.67 eV and its dE/dP is −149.2 meV per GPa.", "The remaining notes are on the crystal's structure and ground state.", "Its volume ends 11% smaller than in the measured structure from which it began. The calculation leaves out thermal and zero-point expansion."]}, "run_times": {"this_property": ["r²SCAN+rVV10 relaxation in a fixed cell, 11 runs (40 atoms, 120 k-points): from 9 s (2 steps) to 32 s (6 steps) on 16 vCPUs, summing to 4.0 min.", "r²SCAN+rVV10 single point with band energies, 3 runs (40 atoms, bands at 57 k-points): from 6 s (32 k-points) to 9 s (36 k-points) on 16 vCPUs (AMD EPYC), summing to 23 s.", "Together these used 70 vCPU-minutes."]}}